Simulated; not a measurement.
{"property": "migration barrier of a dopant or an impurity", "host": "MoS2", "host_structure": "bulk 2H", "guest": "Ta", "defect": "interstitial Ta", "charge": 2, "unpaired_electrons": 1, "choice_of_charge": "A rough first look in r²SCAN tried the charges +4, +3, +2, +1 and 0. This one was taken as the lowest of those over part of the gap. It needn't be the stable one at a given Fermi level.", "definition": "The highest point of the lowest path that was found on which the guest can travel without end in at least one direction, counted from the defect's lowest form (a form is a relaxed local minimum), at a fixed charge and spin. As for diffusion in equilibrium, the path needn't pass through that form, though a guest that starts there has to get out of it first. The guest may take a host atom's site while that atom stays beside it (within 3.3 Å for the lowest form, unless the path has a lower one, and about 4.7 Å on the way, or 0.3 Å more in the larger cell). It leaves out the energy to form the defect, and any trapping at others.", "method": "Plane-wave PAW DFT in our DFT code, on the host's measured lattice (Physical Review B 65, 092105, 2002), with the supercell fixed and all atoms free, but for one far atom in each layer, whose two coordinates along the layer were fixed to keep the layers in register. Forms were relaxed from many starts and joined by climbing-image elastic bands, in r²SCAN at 420 eV, in 72 sites with one mean-value k-point. The search then went on from its low forms and hops in 192 sites with one mean-value k-point. In all it took 300 relaxations and 213 bands in r²SCAN. r²SCAN's barrier is from single points on the deciding structures, at 520 eV with 2×2×2 k-points. HSE06's adds to each of those the change from r²SCAN to HSE06 in the 72-site cell, where both relaxed the forms and the bands. HSE06 had no search of its own. The number of unpaired electrons was held, and a path on which it changes could be lower. A charged cell has a uniform background, and no correction, which would nearly cancel in a barrier. There is no zero-point, thermal, spin–orbit or added dispersion term.", "known_errors": "Against measured barriers of interstitials, r²SCAN missed 13 in covalent semiconductors, mostly silicon, by 0.11 eV on average (at worst 0.75 too low); 5 of H, Li and He in TiO₂, SnO₂ and In₂O₃ by 0.42 eV on average (at worst 1.15 too low); and 10 loosely measured ones, most in nitrides, by 0.43 eV on average (at worst 1.15 too low). HSE06 did about as well. None was of a halogen or in HfO₂, ZrO₂ or Al₂O₃, and a measured barrier can include trapping or be along a harder direction. The search can miss a lower form or path. A second one, with other random starts and twice the effort, moved 3 of 97 barriers by over 0.1 eV. VASP, on the same structures, came within 0.02 eV of 18 r²SCAN barriers of closed-shell defects in hosts with a gap, on average, and 0.11 at worst.", "doubts": ["Some of these results are doubtful; see the notes after them."], "migration_barrier_eV": {"r2SCAN": null, "HSE06": null}, "why_null": {"r2SCAN": "In r²SCAN, at the lowest form, holes have spread into the host's valence band, so the defect doesn't hold this charge there.", "HSE06": "In r²SCAN, at the lowest form, holes have spread into the host's valence band, so the defect doesn't hold this charge there."}, "path": {"about": "Structures and energies here are r²SCAN's as relaxed, before the final single points, and energies count from form A. A letter stands for all of a form's copies by symmetry, and a hop may be taken either way. Up to five of the lowest forms are listed, with those on the path. Other atoms than those named may lie well off their sites.", "forms": {"A": {"r2SCAN_energy_eV": 0.0, "is": "Ta on a site of Mo, with a displaced Mo atom 3.0 Å from it. Nearest to the guest are 6 S at 2.40 to 2.49 Å."}, "B": {"r2SCAN_energy_eV": 0.4, "is": "Ta between the sites. Nearest to the guest are 6 S at 2.44 to 2.45 Å."}, "C": {"r2SCAN_energy_eV": 1.07, "is": "Ta between the sites. Nearest to the guest are 2 S at 2.26 Å and 4 S at 2.63 to 2.64 Å."}, "D": {"r2SCAN_energy_eV": 1.38, "is": "Ta between the sites. Nearest to the guest are 4 S at 2.28 to 2.34 Å."}, "E": {"r2SCAN_energy_eV": 1.64, "is": "Ta between the sites. Nearest to the guest are 4 S at 2.30 to 2.58 Å and 1 Mo at 2.47 Å."}}, "hops": [{"hop": 1, "between": ["B", "B"], "largest_moves": "Ta by 3.2 Å", "r2SCAN_energies_along_it_eV": [0.42, 0.48, 0.64, 0.8, 1.12, 1.29, 1.06, 0.77, 0.63, 0.42], "is_the_highest": true, "its_moments_or_occupations_change_on_the_way": true}], "a_sequence_of_hops_that_repeats": [1], "at_the_highest_saddle": "Nearest to the guest are 4 S at 2.22 to 2.40 Å and 1 Mo at 2.68 Å.", "r2SCAN_top_of_the_lowest_path_found_that_passes_through_A_as_relaxed_eV": 2.45}, "other_spins_with_energies_over_this_lowest_form": [{"unpaired_electrons": 3, "lowest_form_eV": {"r2SCAN_in_the_smaller_cell": -0.02}, "top_of_its_path_eV": {"r2SCAN_in_the_smaller_cell": 1.16}}], "r2SCAN_as_relaxed_by_sites_in_the_supercell_eV": {"72": 1.11, "192": 1.29, "72, for the larger cell's form and saddle": 1.11}, "structures": {"about": "The cells are the host's measured ones. The atoms are those within 4.5 Å of the guest, in Å from it, as r²SCAN relaxed them. The saddle needn't lie beside the lowest form.", "space_group": "P6_3/mmc (194)", "conventional_cell_ang": [[3.169, 0.0, 0.0], [-1.585, 2.744, 0.0], [0.0, 0.0, 12.324]], "supercell_ang": [[12.676, 0.0, 0.0], [-6.338, 10.978, 0.0], [0.0, 0.0, 24.648]], "lowest_form": ["Ta 0.00 0.00 0.00", "S -1.67 0.90 1.47", "S -0.05 -1.90 1.47", "S 1.60 0.92 1.59", "S 1.74 1.00 -1.42", "S 0.02 -1.82 -1.70", "S -1.57 0.92 -1.70", "Mo 0.35 0.20 -2.99", "Mo -1.63 2.74 -0.09", "Mo 1.56 -2.78 -0.09", "Mo 1.55 2.80 0.03", "Mo 3.21 -0.06 0.03", "Mo -3.21 -0.05 -0.14", "Mo -1.65 -2.75 -0.14", "S -3.21 -1.85 1.42", "S -0.10 3.66 1.52", "S 3.12 -1.92 1.52", "S -0.02 3.64 -1.60", "S 3.15 -1.84 -1.60", "S -3.24 -1.87 -1.69"], "highest_saddle": ["Ta 0.00 0.00 0.00", "S 0.01 -2.14 -0.59", "S -1.62 1.45 -0.96", "S 1.63 1.45 -0.96", "S 0.02 0.66 2.31", "Mo 0.01 0.62 -2.61", "S -1.59 -2.14 2.20", "S 1.61 -2.14 2.20", "S -3.17 -1.35 -0.94", "S 3.19 -1.35 -0.94", "Mo -1.58 -2.31 -2.45", "Mo 1.60 -2.31 -2.45", "S -3.15 0.59 2.20", "S 3.18 0.59 2.21", "Mo 0.01 -1.25 3.76", "Mo -3.17 0.48 -2.51", "Mo 3.19 0.48 -2.51", "S 0.01 -1.33 -3.96", "S -1.58 3.33 2.21", "S 1.60 3.33 2.21", "S 0.01 4.19 -1.01", "Mo -1.61 1.53 3.79", "Mo 1.64 1.53 3.80", "Mo -1.55 3.27 -2.57", "Mo 1.57 3.27 -2.57"]}, "notes_on_the_results": {"doubts": ["r²SCAN's barrier changed by +0.18 eV from the smaller supercell to the larger, so it may not be converged in the cell's size. The larger has twice as many layers but is only 15% wider, so the guest is hardly more dilute along them.", "In r²SCAN, at the lowest form or the saddle, the supercell's whole layers have slid past each other by 0.3 Å, which one atom in a real crystal can't cause, so the real barrier may differ.", "In r²SCAN, with 3 unpaired electrons, a form that isn't compact lies up to 1.2 eV below the one that the barrier counts from. So the defect may change its spin, and rearrange or break up, before it travels.", "In r²SCAN, in the spin of this record, a form with the displaced host atom further from the guest, or the host further rearranged, lies up to 0.7 eV below the lowest compact form. It isn't the zero here, so the barrier may be too low by that much, or the defect may break up before it travels."]}, "warnings_in_any_run_including_those_set_aside": {"cutoff_below_recommended": "The cutoff of 420 eV is below the recommended 500 eV.", "lost_moment": "An atom or the cell lost its initial magnetic moment.", "changed_spin": "The magnetic moment of an atom or the cell changed by 0.0 Bohr magnetons between two SCF runs.", "changed_orbitals": "An atom's p, d or f electrons moved to other orbitals or atoms between two SCF runs.", "neb_electronic_states": "The barrier may be based on energies from two different electronic states.", "barrier_in_doubt": "The path is highest at an end point, so it has no barrier, to the accuracy of force_tolerance.", "neb_end_point": "The first end point has a residual force of 2.54 eV/Å, so the barrier from this end point is underestimated.", "gap_may_close": "The band gap may be spurious or overestimated because this calculation uses exact exchange with too few k-points."}, "run_times": ["a first look at one charge, with several r²SCAN relaxations side by side, in our DFT code (73 atoms): 834 s on 16 vCPUs (AMD EPYC).", "a stretch of the search, which is many r²SCAN relaxations and elastic bands, in our DFT code, 14 runs (73 atoms): 2,288 to 7,519 s each on 16 vCPUs (AMD EPYC).", "r²SCAN single point, in our DFT code, 6 runs (73 atoms): 18 to 38 s each on 16 vCPUs (AMD EPYC).", "a stretch of the search, which is many r²SCAN relaxations and elastic bands, in our DFT code, 6 runs (193 atoms): 1,993 to 8,212 s each on 32 vCPUs (AMD EPYC).", "r²SCAN single point, at the higher cutoff and on the finer mesh, in our DFT code, 8 runs (193 atoms): 483 to 1,348 s each on 16 vCPUs (AMD EPYC, Intel Xeon).", "relaxations in r²SCAN and then in HSE06, in our DFT code, 3 runs (73 atoms): 235 to 413 s each on 16 vCPUs (AMD EPYC).", "elastic bands in r²SCAN and then in HSE06, with their ends' relaxations, in our DFT code, 5 runs (73 atoms): 1,275 to 3,366 s each on 16 vCPUs (AMD EPYC).", "HSE06 single point, in our DFT code, 2 runs (73 atoms): 140 to 162 s each on 16 vCPUs (AMD EPYC).", "elastic bands in r²SCAN and then in HSE06, with their ends' relaxations, in our DFT code, 2 runs (73 atoms): 1,564 to 2,187 s each on 32 vCPUs (AMD EPYC)."]}